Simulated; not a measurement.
{"formula": "Y3Mg3IrCu2", "space_group": "P-62m", "property": "Bader charges", "method": {"name": "r²SCAN, with Bader's analysis of the density", "program": "our DFT code", "known_error": "In our tests on over 100 crystals, our DFT code's and VASP's mean charges of an element differed by 0.01 e in the median, and by about 0.3 e at most, in perchlorates, where our DFT code's match a calculation with all the electrons."}, "notes": ["A Bader charge is not an oxidation state: in a salt it's usually smaller, and in an alloy it also counts how the atoms share the space.", "Our own script averages the atoms' charges, and gives any maximum of the density on a bond between two like atoms of a non-metal or metalloid to those atoms.", "Electrons between the atoms, as in an electride, count as an atom's unless the density has a maximum there.", "The values leave out spin–orbit coupling."], "structure": {"cell": {"a": 7.231, "c": 4.228}, "sites": [["Y", "3f", 0.4046, 0, 0], ["Mg", "3g", 0.7602, 0, 0.5], ["Ir", "1a", 0, 0, 0], ["Cu", "2d", "1/3", "2/3", 0.5]], "relaxed_in": "r²SCAN", "starting_structure": "a calculated one from the Open Quantum Materials Database"}, "values": {"mean_charges_e": {"Y": 1.53, "Mg": 1.36, "Ir": -3.96, "Cu": -2.36}, "mean_basin_volumes_Å3": {"Y": 17.9, "Mg": 7.8, "Ir": 45.9, "Cu": 34.3}}, "ground_state": {"method": "r²SCAN", "program": "our DFT code", "energy_above_hull_meV_per_atom": 31, "magnetic_order": "none"}, "run_times": {"this_property": ["Our DFT code, r²SCAN single point with Bader charges (9 atoms, 588 k-points): 37 s on 4 vCPUs (Intel Xeon)."]}}